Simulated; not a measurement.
{"material": "amorphous Ti₇₉Ta₂₁ oxide", "family": "optical oxide films and glasses", "design": {"base": "Ti", "second": "Ta", "second_percent": 21, "third": null, "third_percent": 0, "fourth": null, "fourth_percent": 0}, "nominal_atomic_percent": {"O": 67.79, "Ta": 6.76, "Ti": 25.44}, "method": "One cell of this glass, which learned potentials quenched from the melt and DFT then relaxed. One cell's values scatter about the glass's. Springs kept the hot anions from pairing. So fast a quench leaves more disorder than a real glass has, and the composition may really crystallise or unmix. VASP then calculated the cells in r²SCAN+rVV10 at one k-point, without spin. A cell counts as relaxed if no force is over 0.15 eV/Å. A learned potential proposes how the ions follow a strain or a field, and directions in which it slides are pinned. That can leave one cell's modulus a fifth too high. The moduli are Voigt's averages, an upper bound. Neighbours are counted within 1.32 times the cation's usual distance to its three nearest anions, and their means are over the cations. The mean bond length averages each kind of bond's median. The formation energy is from the elements' crystals and molecules, whose runs had their own cutoff and k-meshes, with no correction. The electrons' responses are plain r²SCAN's. The spectrum is of independent electrons on a finer mesh, with the empty bands raised by HSE06's shift. Tauc's line is fitted where α is 30,000 to 200,000 per cm, and no gap is given where it ends well below the cells' lowest transitions. The index is at 633 nm, from ε∞ in a finite field, with that spectrum's dispersion.", "check_against_measurements": {"summary": "Against measurements on dense films and bulk glasses of oxides and oxynitrides, this method's mean error, and its root-mean-square error in a change, were: density 1% low and 5% (45 cases); Young's modulus 18% low and 21% (29 cases); index 1% high and 3% (34 cases); dielectric constant κ 3% low and 37% (76 cases); Tauc gap 13% low and 23% (31 cases, and 1 with no value). Over amorphous materials of all sorts, they were 1% high and 2% for 50 bond lengths, and 1% high and 13% for 53 coordination numbers. No formation energy or thermal conductivity was compared.", "properties": {"density": {"bar": "met", "least_change_taken_as_resolved": "12%"}, "Young's modulus": {"bar": "missed, with an error in a change of 21% (23% among films), against a bar of 11% and 64% for predicting no change", "least_change_taken_as_resolved": "26%"}, "refractive index": {"bar": "missed, with an error in a change of 4.1% among films, against a bar of 3.5% and 19% for predicting no change", "least_change_taken_as_resolved": "7%"}, "dielectric constant κ": {"bar": "missed, with an error in a change of 37% (45% among films), against a bar of 15% and 90% for predicting no change", "least_change_taken_as_resolved": "57%"}, "Tauc gap": {"bar": "missed, with an error in a change of 23%, against a bar of 9% and 39% for predicting no change", "least_change_taken_as_resolved": "26%"}, "mean bond length": {"bar": "missed, with an error in a change of 2.7% among films, against a bar of 2% and 22% for predicting no change", "least_change_taken_as_resolved": "4%"}, "mean coordination number": {"bar": "missed, with an error in a change of 13% (15% among films), against a bar of 10% and 69% for predicting no change", "least_change_taken_as_resolved": "17%"}}}, "atoms_in_the_cell": {"O": 67, "Ta": 6, "Ti": 26}, "density_g_per_cm3": 4.998, "youngs_modulus_gpa": 126.652, "mean_coordination": 5.844, "mean_bond_length_angstrom": 1.952, "formation_energy_ev_per_atom": -3.239, "static_dielectric_constant": 29.861, "refractive_index": 2.411, "tauc_gap_ev": 3.999, "bulk_modulus_gpa": 103.771, "shear_modulus_gpa": 48.841, "electronic_dielectric_constant": 5.466, "hse06_gap_between_levels_at_gamma_ev": 4.079, "failures": [], "structure_from_the_learned_potential": {"cubic_cell_side_angstrom": 10.419, "positions_angstrom": {"O": [[10.305, 5.102, 1.742], [8.64, 1.564, 4.999], [3.097, 4.442, 10.052], [10.111, 0.887, 0.468], [5.005, 0.328, 0.438], [10.174, 3.612, 6.617], [0.701, 0.605, 5.785], [0.213, 3.41, 10.365], [4.058, 8.704, 2.642], [0.877, 2.232, 8.186], [8.321, 6.579, 10.332], [0.722, 6.622, 0.194], [2.992, 0.991, 8.958], [0.985, 9.366, 9.359], [8.88, 6.502, 5.745], [2.855, 6.011, 1.88], [1.061, 6.702, 6.378], [6.232, 8.13, 4.727], [10.329, 5.127, 4.569], [4.074, 0.918, 2.634], [1.866, 8.744, 1.554], [7.448, 3.323, 6.568], [3.562, 3.496, 4.106], [6.608, 6.632, 6.681], [4.132, 3.205, 1.72], [5.526, 1.92, 5.505], [1.039, 2.725, 4.433], [7.927, 4.036, 1.203], [7.663, 9.524, 10.108], [4.874, 2.719, 7.938], [0.614, 7.096, 3.051], [7.545, 1.33, 1.211], [9.458, 0.016, 2.876], [1.771, 8.518, 4.633], [6.453, 0.694, 3.494], [5.105, 9.794, 8.204], [2.522, 4.033, 6.664], [6.753, 8.967, 2.216], [2.953, 1.538, 6.079], [6.228, 4.771, 9.078], [5.49, 5.261, 1.411], [8.245, 6.464, 2.656], [8.492, 2.909, 9.307], [2.751, 9.147, 7.267], [5.096, 4.614, 6.003], [4.214, 9.84, 4.978], [2.667, 6.946, 8.913], [3.606, 8.755, 10.173], [5.619, 2.569, 10.32], [9.644, 0.369, 8.371], [9.658, 8.682, 1.27], [7.49, 9.935, 6.448], [8.213, 8.076, 7.911], [3.907, 6.789, 6.895], [6.815, 1.229, 8.444], [9.617, 2.578, 2.669], [6.29, 3.075, 2.976], [1.499, 0.65, 3.18], [5.646, 5.674, 3.746], [1.755, 3.579, 2.059], [8.648, 5.124, 7.923], [2.074, 0.674, 0.767], [9.353, 8.634, 4.911], [0.962, 5.053, 8.708], [7.912, 4.196, 4.296], [3.412, 6.334, 4.256], [5.695, 7.312, 9.073]], "Ta": [[7.124, 4.97, 2.648], [7.992, 10.123, 8.35], [2.225, 5.789, 7.396], [7.771, 8.176, 5.895], [2.504, 9.952, 5.695], [7.356, 6.447, 8.749]], "Ti": [[8.028, 9.847, 1.442], [5.525, 9.525, 3.656], [4.84, 4.216, 0.011], [1.388, 4.793, 0.375], [0.079, 7.164, 4.799], [2.738, 2.307, 2.969], [8.823, 4.674, 5.921], [7.007, 2.297, 4.6], [1.088, 0.782, 9.438], [10.143, 1.168, 4.143], [4.055, 4.995, 2.909], [0.566, 10.21, 1.745], [2.513, 7.486, 3.084], [5.15, 6.306, 5.56], [1.294, 2.378, 6.353], [5.575, 1.796, 1.775], [8.895, 2.531, 0.805], [6.858, 3.093, 8.248], [1.819, 8.042, 10.156], [3.547, 9.954, 1.256], [0.23, 4.011, 3.162], [4.265, 2.995, 6.188], [9.547, 6.853, 1.343], [4.759, 1.018, 9.025], [10.021, 3.751, 8.541], [4.236, 8.229, 8.428]]}}, "structure_relaxed_by_dft": {"cubic_cell_side_angstrom": 10.417, "positions_angstrom": {"O": [[10.316, 5.108, 1.759], [8.688, 1.631, 5.037], [3.101, 4.478, 10.027], [10.153, 0.921, 0.49], [5.016, 0.339, 0.377], [10.17, 3.639, 6.624], [0.699, 0.602, 5.806], [0.194, 3.443, 10.381], [4.039, 8.67, 2.644], [0.874, 2.27, 8.202], [8.315, 6.589, 10.348], [0.718, 6.634, 0.21], [2.97, 0.983, 8.975], [0.987, 9.399, 9.411], [8.843, 6.481, 5.731], [2.796, 5.979, 1.883], [1.032, 6.702, 6.397], [6.207, 8.123, 4.727], [10.306, 5.13, 4.549], [4.206, 0.851, 2.63], [1.874, 8.752, 1.558], [7.425, 3.348, 6.608], [3.562, 3.451, 4.036], [6.599, 6.623, 6.687], [4.124, 3.094, 1.607], [5.512, 1.933, 5.487], [1.002, 2.732, 4.47], [7.93, 4.03, 1.204], [7.685, 9.529, 10.103], [4.866, 2.706, 7.933], [0.583, 7.123, 3.043], [7.559, 1.326, 1.215], [9.473, 0.033, 2.873], [1.791, 8.502, 4.623], [6.589, 0.628, 3.603], [5.086, 9.795, 8.151], [2.509, 4.032, 6.667], [6.677, 8.989, 2.166], [2.943, 1.543, 6.11], [6.227, 4.782, 9.088], [5.453, 5.217, 1.436], [8.221, 6.446, 2.669], [8.5, 2.893, 9.302], [2.721, 9.16, 7.265], [5.05, 4.623, 6.002], [4.202, 9.875, 4.966], [2.662, 6.964, 8.905], [3.603, 8.758, 10.161], [5.692, 2.589, 10.262], [9.664, 0.384, 8.367], [9.653, 8.688, 1.292], [7.491, 9.94, 6.439], [8.217, 8.075, 7.906], [3.894, 6.806, 6.881], [6.815, 1.212, 8.443], [9.627, 2.584, 2.664], [6.258, 3.031, 2.955], [1.54, 0.658, 3.205], [5.627, 5.646, 3.758], [1.767, 3.551, 2.041], [8.65, 5.142, 7.943], [2.132, 0.702, 0.831], [9.343, 8.617, 4.899], [0.969, 5.065, 8.724], [7.884, 4.174, 4.295], [3.398, 6.317, 4.243], [5.684, 7.329, 9.061]], "Ta": [[7.106, 4.936, 2.663], [8.015, 10.127, 8.337], [2.221, 5.794, 7.397], [7.757, 8.172, 5.893], [2.48, 9.968, 5.688], [7.354, 6.454, 8.76]], "Ti": [[8.012, 9.84, 1.448], [5.52, 9.553, 3.673], [4.832, 4.212, 0.003], [1.397, 4.82, 0.406], [0.05, 7.133, 4.803], [2.796, 2.238, 2.853], [8.788, 4.654, 5.939], [7.0, 2.247, 4.571], [1.118, 0.819, 9.439], [10.144, 1.178, 4.155], [4.017, 4.989, 2.937], [0.573, 10.215, 1.745], [2.487, 7.499, 3.083], [5.149, 6.316, 5.555], [1.277, 2.393, 6.351], [5.621, 1.784, 1.656], [8.919, 2.557, 0.789], [6.852, 3.099, 8.288], [1.809, 8.046, 10.161], [3.58, 9.917, 1.253], [0.257, 3.994, 3.172], [4.257, 2.988, 6.193], [9.537, 6.851, 1.379], [4.768, 0.993, 8.981], [10.025, 3.775, 8.551], [4.219, 8.214, 8.406]]}}, "run_times": ["melt and quench on the learned potential PET-MAD-S 1.6 (with VASP's single points, to correct its pressure), 6 runs (96 to 103 atoms): 4,064 to 11,434 s each on 4 vCPUs (AMD EPYC, Intel Xeon).", "r²SCAN+rVV10 relaxation in VASP, 6 runs (96 to 103 atoms): 634 to 6,571 s each on 16 vCPUs (AMD EPYC, Intel Xeon).", "r²SCAN response to a field in VASP, 4 runs (96 to 103 atoms): 1,171 to 1,862 s each on 16 vCPUs (AMD EPYC, Intel Xeon).", "r²SCAN+rVV10 force constants in VASP, 4 runs (96 to 103 atoms): 733 to 1,206 s each on 16 vCPUs (AMD EPYC, Intel Xeon).", "r²SCAN+rVV10 elastic constants in VASP, 6 runs (96 to 103 atoms): 985 to 3,272 s each on 16 vCPUs (AMD EPYC).", "HSE06 levels in VASP, 4 runs (96 to 103 atoms): 158 to 501 s each on 16 vCPUs (AMD EPYC, Intel Xeon).", "r²SCAN optical spectrum in VASP, 4 runs (96 to 103 atoms): 568 to 1,203 s each on 16 vCPUs (AMD EPYC)."]}